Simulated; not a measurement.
{"formula": "LaPdGe2", "space_group": "Cmcm", "property": "phonon-limited electrical resistivity", "method": {"name": "Harmonic phonons and their coupling to the electrons by linear response in r²SCAN, without spin–orbit coupling, and then the Boltzmann equation, whose result our own script scales to the converged plasma energy", "program": "dft", "known_error": "In our tests it gave 0.35 to 1.6 times the measured resistivities of 37 compounds, and typically 0.85 times."}, "notes": ["The mesh of phonons stands for a supercell 13 Å wide. The electrons' smearing of 0.4 eV, with which the phonons were calculated, can hide a weak charge-density wave. For the sums over the Fermi surface, the phonons and their coupling were interpolated onto a much denser mesh.", "The resistivity that is given without an axis is the inverse of the conductivity's mean over directions, the mean free path is a mean too, and the plasma energy a root mean square.", "In our tests on 20 superconductors, λ in r²SCAN was typically 1.5 times the value inferred from experiment."], "caution": "Some of these results are doubtful; see the notes after them.", "structure": {"cell": {"a": 4.408, "b": 17.434, "c": 4.407}, "sites": [["La", "4c", 0, 0.1082, 0.25], ["Pd", "4c", 0, 0.3217, 0.25], ["Ge", "4c", 0, 0.4635, 0.25], ["Ge", "4c", 0, 0.7496, 0.25]], "relaxed_in": "r²SCAN", "starting_structure": "a calculated one from the Open Quantum Materials Database"}, "values": {"resistivity_300K_microohm_cm": 30, "resistivity_by_axis_300K_microohm_cm": {"a": 23, "b": 65, "c": 24}, "resistivity_rise_300K_percent_per_K": 0.35, "resistivity_77K_microohm_cm": 5.8, "resistivity_of_8nm_wire_along_best_of_three_axes_300K_microohm_cm": 38, "current_weighted_mean_free_path_300K_nm": 6.2, "drude_lifetime_300K_fs": 8.5, "electronic_thermal_conductivity_by_wiedemann_franz_300K_W_per_m_K": 25, "plasma_energy_eV": 4.4, "plasma_energy_by_axis_eV": {"a": 5.0, "b": 3.0, "c": 4.9}, "root_mean_square_fermi_speed_1e6_m_per_s": 0.68, "states_of_both_spins_at_fermi_level_per_eV_per_atom": 0.34, "electron_phonon_coupling_lambda": 0.49, "transport_electron_phonon_coupling": 0.48, "phonon_energy_below_which_half_of_the_transport_coupling_lies_meV": 11, "phonon_energy_below_which_half_of_the_resistivity_at_77K_lies_meV": 10}, "ground_state": {"method": "r²SCAN", "program": "dft", "energy_above_hull_meV_per_atom": 0, "magnetic_order": "none"}, "notes_on_the_results": {"notes": ["In μΩ cm, the resistivity is 1207 times the transport coupling, λ_tr, over the square of the plasma energy in eV, times 0.98 for how fully 300 K excites the phonons, and times 1.01 for the rest: the current favours the states that scatter least, and the bands change within kT of the Fermi level. The rise with temperature and the value at 77 K are by Ziman's formula, which at 77 K lay 10 to 80% above the full Boltzmann equation in our tests.", "The wire is a square one along a, the best of three directions at right angles, whose walls scatter every electron diffusely. Wires in other directions may differ: in our two tests on cubic metals, they gave up to 7% more in NiAl, and about twice as much in ReO₃.", "The mean free path isn't scaled to the converged plasma energy, and its convergence with the mesh for the Fermi surface wasn't checked. With an eighth of the points on the mesh for the Fermi surface, the resistivity comes out 6% lower, and changes by up to 8% along single directions, and the wire's differs by 9%. That is usually mostly the coarser mesh's own error, and no error bar. The full mesh's density of states is within 3% of the converged one. The phonons' own mesh wasn't refined. The phonons were calculated directly at none of the wavevectors that would double the primitive cell, so an instability there could be missed.", "The remaining notes are on the crystal's structure and ground state.", "Learned potentials relaxed some other structures of this formula and put them higher, and DFT didn't calculate them, so one may still be lower."]}, "run_times": {"this_property": ["r²SCAN single point, 2 runs (8 atoms): 7 s (75 k-points) and 26 s (540 k-points) on 4 vCPUs (AMD EPYC).", "r²SCAN relaxation (8 atoms, 280 k-points, 4 steps): 10 s on 16 vCPUs (AMD EPYC).", "r²SCAN DFPT electron–phonon coupling with its ground state, Boltzmann resistivity and Eliashberg equations (8 atoms, 405 k-points, 15-point q-mesh, 3,240-point fine k- and q-mesh): 2.9 h on 60 vCPUs (Intel Xeon).", "Together these used 172 vCPU-hours."]}}